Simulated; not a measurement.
{"formula": "VMnFeRu", "space_group": "F-43m", "property": "plasma frequency and Fermi velocity", "method": {"name": "r²SCAN", "program": "The DFT code and BoltzTraP2 26.3.1", "known_error": "In our tests on 28 metals, its plasma frequencies missed the measured ones by 13% in the median and were mostly too high, most of all in the magnets Fe and FeSn, at 1.7 and 2.6 times the measured."}, "notes": ["BoltzTraP2 interpolated the bands from 213 irreducible k-points. The sums over the Fermi surface are at 300 K, without spin–orbit coupling, averaged over magnetic domains. The plasma frequency is Drude's, unscreened. All electrons are taken to have one mean free path λ, which isn't calculated. Correlations that make electrons heavier are left out.", "These are the figures of the magnetic order that is given, and can change much with that order.", "The remaining notes are on the crystal's structure and ground state.", "r²SCAN puts the magnetic metals Cr, Fe and Co too low in energy beside many of their compounds, so one that has been made can seem unstable, most of all where that element is among its competing phases.", "r²SCAN can give a metal moments that are too large, or that the real one lacks, and can choose the wrong order."], "caution": "The crystal's structure or ground state is in some doubt; see the notes after the results.", "values": {"plasma_frequency_eV": 2.49, "rms_fermi_velocity_1e5_m_per_s": 1.77, "resistivity_times_mean_free_path_1e-16_ohm_m2": 16.1}, "structure": {"cell": {"a": 5.906}, "sites": [["V", "4a", 0, 0, 0], ["Mn", "4b", 0.5, 0.5, 0.5], ["Fe", "4c", 0.25, 0.25, 0.25], ["Ru", "4d", 0.75, 0.75, 0.75]], "relaxed_in": "r²SCAN", "starting_structure": "a calculated one from the Alexandria database"}, "ground_state": {"method": "r²SCAN", "program": "dft", "energy_above_hull_meV_per_atom": 111, "magnetic_order": "antiferromagnetic"}, "notes_on_the_results": {"notes": ["On their own k-mesh, these sums have 0.98 states per eV and atom at the Fermi level.", "The remaining notes are on the crystal's structure and ground state.", "In its magnetic order, a distortion strains the crystal by up to 1.2% and shifts atoms by up to 0.05 Å, which is averaged out in the structure that is given."]}, "run_times": {"this_property": ["r²SCAN single point with band energies, 3 runs (8 atoms, 864 k-points, spin-polarised): from 24 s (bands at 320 k-points) to 47 s (bands at 98 k-points) on 16 vCPUs, summing to 1.7 min.", "BoltzTraP2, band interpolation and Boltzmann transport, 2 runs (8 atoms, 10 bands): 5 s (98 irreducible k-points) and 5 s (213 irreducible k-points) on 4 vCPUs (AMD EPYC).", "Together these used 28 vCPU-minutes."]}}